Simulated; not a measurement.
{"formula": "Sc4Co2Pd", "space_group": "R-3m", "property": "magnetic ground state among collinear orders", "method": {"name": "r²SCAN", "program": "dft", "known_error": "On metals of V to Ni other than oxides and halides in our tests, it told rightly whether a magnet has a net moment or is an antiferromagnet in 82 of 96, made strong magnets' net moments 14% too large on average, and gave moments to 13 of 22 that have no magnetic order. Its competing phases and elements may have used any of our builds. Put on one zero, their energies agreed within 0.13 meV per atom in nine of ten, but about one magnetic run in fifty ended in another state."}, "notes": ["The moments are spins alone, and a site's is that within a sphere whose radius is about 0.4 of its atom's shortest bond.", "A label such as Sc1 counts that element's sites, in the structure's order.", "r²SCAN puts the magnetic metals Cr, Fe and Co too low in energy beside many of their compounds, so one that has been made can seem unstable, most of all where that element is among its competing phases.", "Plain r²SCAN's moments in the antiferromagnetic metals that we tested were about right where the measured ones are large, but 1 to 2 μB too high where those are about 2 μB or less. Plain r²SCAN also gives moments, small or large, to many metals that have no magnetic order."], "caution": "Some of these results are doubtful; see the notes after them.", "values": {"magnetic_order": "antiferromagnetic", "kind_of_order_is_decided_in_this_method": true, "net_moment_μB_per_formula_unit": 0.0, "site_moments_μB": {"Sc1": [0.16, -0.16], "Co": [0.89, -0.89]}, "list_of_orders": [{"order": "the ground state's order (spins opposed in 2/3 of the Co–Co pairs at 4.30 Å and 1/3 at 4.53 Å)", "energy_meV_per_magnetic_atom": -19.4}, {"order": "spins opposed in 2/3 of the Co–Co pairs at 4.30 Å and 2/3 at 4.53 Å", "energy_meV_per_magnetic_atom": -17.6}, {"order": "spins opposed in none of the Co–Co pairs at 4.30 Å and all at 4.53 Å (0.6 μB on Co)", "energy_meV_per_magnetic_atom": -4.7}, {"order": "spins opposed in 1/3 of the Co–Co pairs at 4.30 Å and 1/3 at 4.53 Å (0.4 μB on Co)", "energy_meV_per_magnetic_atom": -0.5}, {"order": "no moments", "energy_meV_per_magnetic_atom": 0}]}, "structure": {"cell": {"a": 4.47, "c": 21.605}, "sites": [["Sc", "6c", 0, 0, 0.1297], ["Sc", "6c", 0, 0, 0.3813], ["Co", "6c", 0, 0, 0.2534], ["Pd", "3a", 0, 0, 0]], "relaxed_in": "r²SCAN", "starting_structure": "a calculated one from the Alexandria database"}, "ground_state": {"method": "r²SCAN", "program": "dft", "energy_above_hull_meV_per_atom": 115}, "notes_on_the_results": {"notes": ["By their coarse meshes of k-points, the list's energies can be several meV off.", "Spins are opposed in 2/3 of the Co–Co pairs at 4.31 Å and in 2/3 at 4.47 Å. The spins form (101) layers 1.9 Å apart, two up and two down. Only some starts reach its moments, and DFT often gives such a metal moments that the real one lacks, so this one's may not be real.", "This is the lowest state found from 11 collinear starts. The list's distances and energies, per Co, are from rougher runs with fewer k-points, on the structure relaxed from parallel spins. With the two compared states relaxed and with the full k-points, this state lies 22 meV per Co below the state without moments.", "In its magnetic order, a distortion strains the crystal by up to 0.6% and shifts atoms by up to 0.01 Å, which is averaged out in the structure that is given."]}}